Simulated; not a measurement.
{"material": "amorphous Ca₀.₈Hf₀.₂O₁.₂ on SiGe₃", "family": "amorphous insulators on silicon, germanium and other cubic channels", "design": {"channel": "SiGe3", "host": "Ca", "guest": "Hf", "share": 0.2, "nitrogen": 0}, "what": "one periodic stack of amorphous Ca₀.₈Hf₀.₂O₁.₂ and SiGe₃(001), with two interfaces", "formula": "Ca48Hf12Ge64O88Si24", "method": "A stack is periodic, with two abrupt interfaces on SiGe₃(001), and has no native oxide, interlayer, hydrogen or fixed charge. The insulator has just enough extra anions to take the electrons of the faces' cut bonds. The channel is an unstrained, ordered cell of eight atoms, and not a random alloy. The insulator was melted and quenched between the faces by the learned potential PET-MAD, with every mass set to 25 u, under restraints that keep the channel whole, its back bonds free of anions, the anions apart and the film unpolarised. Then r²SCAN relaxed it for up to about eight steps at one k-point, with the channel's inner planes held, and lined up the two sides by the potentials at their atoms. The insulator's edges are medians over 6 cells of the glass alone, which PET-MAD quenched and r²SCAN relaxed. They are from PBE0 with 1/ε∞ of exact exchange, in one snapshot of PET-MAD's zero-point and 300 K vibrations. The channel's edges are HSE06's at r²SCAN's lattice, with the valence edge raised as spin–orbit coupling raises r²SCAN's. The code is our DFT code, but for the channel's lattice and spin–orbit shift and the glass's ε∞, which are VASP's.", "check_against_measurements": {"summary": "This method failed its check, against internal photoemission from one group on 12 channels and photoemission from seven groups on silicon. Between channels, a change in the insulator's conduction edge over the channel's valence edge was 0.68 eV off (root mean square), where 0.5 was allowed and predicting no change gives 0.70. A change of insulator was 0.69 eV off for electrons, against 0.64, and 0.87 for holes, against 0.92. Without silica, both were about twice as far off as predicting no change. Against internal photoemission, the conduction edges of insulators other than silica lay 0.5 eV too low on silicon, on average, and 0.5 eV too high on germanium. Barriers for holes were 0.7 eV too high on average, and Al₂O₃'s and HfO₂'s on silicon 0.9 to 2.3 eV too high. Nine of the alloy channels weren't compared, SiGe among them. The channel's gap, which the barrier for electrons subtracts, is unchecked, as are the density, the permittivity and the bonds.", "properties": {}}, "caveats": ["The potential feels no long-range field, and it sets where the ions near the interface end up, and so the interface's dipole. Melting eight pairs again in r²SCAN moved their mean barriers by up to 0.7 eV, and the standard errors leave that out.", "A stack has a gap if r²SCAN gives it over 0.3 eV at its one k-point. The others are averaged in, and the mean is unsound if they are the majority.", "By our own rule, a cell is partly crystallised if its cations' strongest Bragg peak is over half a perfect crystal's. Glassy ones have 0.15 to 0.4 of it, and some lie between.", "The hybrid's gaps of these glasses can miss those of real films by about 2 eV either way. Silica's is 9.9 eV against a measured 8.9 (Afanas'ev and Stesmans, 2000)."], "this_stack": {"electron_barrier_ev": 2.194, "hole_barrier_ev": 2.213, "r2scan_gap_at_one_k_point_ev": 1.164}, "mean_of_all_stacks": {"electron_barrier_ev": 2.04, "hole_barrier_ev": 2.367, "percent_with_a_gap": 100.0}, "partly_crystallised": false, "strongest_bragg_peak_of_the_cations": 0.24, "mean_atom_of_the_channel_faces": {"bonds_to_insulator_anions": 2.0, "bonds_to_insulator_cations": 0.0, "bonds_along_the_face": 0.0, "share_with_under_four_bonds": 0.0}, "largest_force_left_ev_angstrom": 0.042, "quench_ps": 13.8, "structure_from_learned_potential": {"lattice_angstrom": [[11.229, 0.0, 0.0], [0.0, 11.229, 0.0], [0.0, 0.0, 34.244]], "sites_fractional": [["Ge", 0.0223, 0.0141, 0.4093], ["Ge", 0.2228, 0.2402, 0.4124], ["Ge", 0.9916, 0.4823, 0.4097], ["Ge", 0.2718, 0.7602, 0.4098], ["Ge", 0.4914, 0.9875, 0.4044], ["Ge", 0.7769, 0.2752, 0.4172], ["Ge", 0.5118, 0.5123, 0.4098], ["Ge", 0.7171, 0.7315, 0.4102], ["Ge", 0.3701, 0.1338, 0.3699], ["Ge", 0.3719, 0.6174, 0.3672], ["Ge", 0.8752, 0.1285, 0.3712], ["Ge", 0.8709, 0.6215, 0.3715], ["Si", 0.1215, 0.3726, 0.3672], ["Si", 0.1297, 0.8736, 0.3697], ["Si", 0.6353, 0.3774, 0.3722], ["Si", 0.6287, 0.8754, 0.3652], ["Si", 0.2503, 1.0, 0.3292], ["Si", 0.2463, 0.4956, 0.3281], ["Si", 0.7536, 0.0028, 0.3289], ["Si", 0.7492, 0.4991, 0.3293], ["Ge", 0.998, 0.2486, 0.3277], ["Ge", 0.9997, 0.7505, 0.3304], ["Ge", 0.5055, 0.2552, 0.3305], ["Ge", 0.4991, 0.7484, 0.3274], ["Ge", 0.1264, 0.1236, 0.2869], ["Ge", 0.3736, 0.3764, 0.2869], ["Ge", 0.1264, 0.6236, 0.2869], ["Ge", 0.3736, 0.8764, 0.2869], ["Ge", 0.6264, 0.1236, 0.2869], ["Ge", 0.8736, 0.3764, 0.2869], ["Ge", 0.6264, 0.6236, 0.2869], ["Ge", 0.8736, 0.8764, 0.2869], ["Ge", 0.0014, 0.9986, 0.245], ["Ge", 0.2486, 0.2514, 0.245], ["Ge", 0.0014, 0.4986, 0.245], ["Ge", 0.2486, 0.7514, 0.245], ["Ge", 0.5014, 0.9986, 0.245], ["Ge", 0.7486, 0.2514, 0.245], ["Ge", 0.5014, 0.4986, 0.245], ["Ge", 0.7486, 0.7514, 0.245], ["Ge", 0.3736, 0.1236, 0.204], ["Ge", 0.3736, 0.6236, 0.204], ["Ge", 0.8736, 0.1236, 0.204], ["Ge", 0.8736, 0.6236, 0.204], ["Si", 0.1264, 0.3764, 0.204], ["Si", 0.1264, 0.8764, 0.204], ["Si", 0.6264, 0.3764, 0.204], ["Si", 0.6264, 0.8764, 0.204], ["Si", 0.2486, 0.9986, 0.164], ["Si", 0.2486, 0.4986, 0.164], ["Si", 0.7486, 0.9986, 0.164], ["Si", 0.7486, 0.4986, 0.164], ["Ge", 0.0014, 0.2514, 0.164], ["Ge", 0.0014, 0.7514, 0.164], ["Ge", 0.5014, 0.2514, 0.164], ["Ge", 0.5014, 0.7514, 0.164], ["Ge", 0.1264, 0.1236, 0.123], ["Ge", 0.3736, 0.3764, 0.123], ["Ge", 0.1264, 0.6236, 0.123], ["Ge", 0.3736, 0.8764, 0.123], ["Ge", 0.6264, 0.1236, 0.123], ["Ge", 0.8736, 0.3764, 0.123], ["Ge", 0.6264, 0.6236, 0.123], ["Ge", 0.8736, 0.8764, 0.123], ["Ge", 0.0053, 0.9976, 0.0808], ["Ge", 0.2494, 0.2517, 0.0812], ["Ge", 0.0012, 0.4995, 0.0783], ["Ge", 0.2492, 0.7531, 0.0792], ["Ge", 0.5066, 0.9945, 0.0781], ["Ge", 0.7539, 0.2474, 0.0798], ["Ge", 0.4972, 0.5034, 0.0827], ["Ge", 0.7511, 0.7513, 0.0789], ["Ge", 0.3775, 0.1278, 0.0407], ["Ge", 0.3655, 0.6152, 0.0388], ["Ge", 0.8783, 0.113, 0.0374], ["Ge", 0.8838, 0.635, 0.0361], ["Si", 0.128, 0.3715, 0.038], ["Si", 0.1398, 0.8906, 0.0381], ["Si", 0.6351, 0.3918, 0.0451], ["Si", 0.6295, 0.8676, 0.0336], ["Si", 0.2508, 0.0256, 0.9959], ["Si", 0.2616, 0.4751, 0.9962], ["Si", 0.7803, 0.9669, 0.9951], ["Si", 0.7393, 0.5206, 0.0013], ["Ge", 0.0306, 0.2197, 0.9968], ["Ge", 0.0094, 0.781, 0.9952], ["Ge", 0.4934, 0.2836, 0.0071], ["Ge", 0.5115, 0.7092, 0.9954], ["O", 0.0946, 0.2981, 0.6656], ["O", 0.2278, 0.192, 0.8809], ["O", 0.9487, 0.739, 0.5149], ["O", 0.7732, 0.5834, 0.6941], ["Ca", 0.27, 0.6319, 0.6893], ["Ca", 0.9594, 0.5402, 0.5069], ["O", 0.2929, 0.5528, 0.8551], ["O", 0.2087, 0.0059, 0.6329], ["O", 0.7579, 0.5625, 0.7794], ["O", 0.1434, 0.4454, 0.5258], ["O", 0.7329, 0.7975, 0.4574], ["Ca", 0.7201, 0.4907, 0.5894], ["O", 0.4256, 0.9783, 0.7861], ["Ca", 0.0029, 0.9368, 0.5158], ["O", 0.6309, 0.5998, 0.9805], ["O", 0.6162, 0.6296, 0.6258], ["Ca", 0.9586, 0.8127, 0.8998], ["O", 0.1867, 0.025, 0.7979], ["O", 0.376, 0.3858, 0.9868], ["Ca", 0.4428, 0.7987, 0.7482], ["Ca", 0.6843, 0.1209, 0.6456], ["O", 0.8068, 0.4458, 0.9688], ["O", 0.8811, 0.8754, 0.9777], ["O", 0.3374, 0.9933, 0.9602], ["O", 0.921, 0.7668, 0.7623], ["O", 0.8847, 0.3844, 0.4333], ["Ca", 0.9166, 0.9973, 0.813], ["O", 0.3061, 0.4333, 0.7062], ["Ca", 0.534, 0.9727, 0.5566], ["Ca", 0.2682, 0.4916, 0.5788], ["Ca", 0.2288, 0.8207, 0.8194], ["Ca", 0.959, 0.1655, 0.7041], ["O", 0.2958, 0.6549, 0.6205], ["Hf", 0.1037, 0.269, 0.531], ["Hf", 0.1374, 0.3867, 0.7133], ["Ca", 0.5504, 0.896, 0.8347], ["Hf", 0.2563, 0.3699, 0.8667], ["Hf", 0.7706, 0.4128, 0.6792], ["Ca", 0.4979, 0.4782, 0.9343], ["Hf", 0.6103, 0.575, 0.7448], ["Ca", 0.1137, 0.2439, 0.7966], ["Ca", 0.9913, 0.5844, 0.8504], ["Hf", 0.6659, 0.7406, 0.6712], ["O", 0.8737, 0.4592, 0.6315], ["O", 0.4153, 0.1619, 0.5443], ["O", 0.6027, 0.2477, 0.7978], ["O", 0.1034, 0.7469, 0.8617], ["O", 0.7564, 0.2115, 0.8944], ["O", 0.2574, 0.7147, 0.7611], ["Ca", 0.7599, 0.2561, 0.9571], ["O", 0.1448, 0.1003, 0.5166], ["O", 0.8909, 0.3605, 0.7186], ["O", 0.0678, 0.5372, 0.4496], ["Ca", 0.1023, 0.8246, 0.727], ["Ca", 0.5593, 0.5204, 0.5096], ["Hf", 0.771, 0.7643, 0.5147], ["Ca", 0.2604, 0.0467, 0.5689], ["Ca", 0.3382, 0.0985, 0.4855], ["Ca", 0.728, 0.6565, 0.8981], ["O", 0.4589, 0.4647, 0.4547], ["O", 0.9709, 0.2615, 0.9512], ["O", 0.6088, 0.3696, 0.5497], ["Ca", 0.3326, 0.0664, 0.8437], ["Ca", 0.3837, 0.181, 0.927], ["Ca", 0.4909, 0.462, 0.6619], ["O", 0.4732, 0.5172, 0.7768], ["Ca", 0.5956, 0.2945, 0.8625], ["O", 0.7306, 0.9324, 0.7952], ["O", 0.3944, 0.3769, 0.6103], ["O", 0.15, 0.1211, 0.981], ["O", 0.1623, 0.2508, 0.5836], ["Hf", 0.2925, 0.0588, 0.7481], ["Ca", 0.4854, 0.8128, 0.4762], ["Ca", 0.7472, 0.2272, 0.53], ["O", 0.3666, 0.9195, 0.5149], ["O", 0.8333, 0.7274, 0.8446], ["O", 0.3769, 0.5996, 0.534], ["O", 0.8847, 0.1295, 0.6433], ["O", 0.8308, 0.8022, 0.6595], ["O", 0.3958, 0.8801, 0.6013], ["Ca", 0.7535, 0.0049, 0.4606], ["O", 0.5418, 0.01, 0.4528], ["Ca", 0.4745, 0.7015, 0.5854], ["Ca", 0.4646, 0.89, 0.9205], ["O", 0.9157, 0.6124, 0.9084], ["Hf", 0.7637, 0.7492, 0.7931], ["Ca", 0.7884, 0.2782, 0.7735], ["O", 0.7585, 0.5829, 0.5268], ["Ca", 0.9692, 0.2104, 0.8819], ["O", 0.9314, 0.1918, 0.8139], ["O", 0.5755, 0.7267, 0.8021], ["O", 0.2973, 0.3266, 0.8122], ["Ca", 0.4907, 0.5832, 0.8384], ["Ca", 0.8084, 0.921, 0.7218], ["Ca", 0.9841, 0.9509, 0.6464], ["O", 0.6097, 0.5053, 0.8826], ["O", 0.3874, 0.8705, 0.4177], ["O", 0.1417, 0.1084, 0.4255], ["O", 0.0814, 0.5548, 0.6985], ["O", 0.6533, 0.342, 0.6389], ["O", 0.4118, 0.3491, 0.8946], ["O", 0.2746, 0.7069, 0.4579], ["O", 0.6481, 0.1333, 0.5782], ["O", 0.3661, 0.8618, 0.8657], ["O", 0.2979, 0.9203, 0.7136], ["Ca", 0.9718, 0.2832, 0.6144], ["Ca", 0.4557, 0.3247, 0.7583], ["O", 0.2072, 0.5189, 0.9554], ["O", 0.0859, 0.7642, 0.9517], ["Ca", 0.5976, 0.0791, 0.7621], ["O", 0.952, 0.9676, 0.4515], ["O", 0.7974, 0.9445, 0.5215], ["O", 0.5953, 0.7807, 0.5334], ["O", 0.7263, 0.0425, 0.9584], ["Ca", 0.421, 0.9832, 0.6616], ["O", 0.4458, 0.7061, 0.9479], ["Hf", 0.2242, 0.8281, 0.6179], ["Hf", 0.5082, 0.2528, 0.5844], ["O", 0.672, 0.7579, 0.7329], ["O", 0.6164, 0.4152, 0.7169], ["O", 0.4319, 0.1445, 0.7262], ["O", 0.5543, 0.2625, 0.96], ["O", 0.994, 0.9748, 0.7101], ["O", 0.6052, 0.909, 0.6691], ["O", 0.7388, 0.2087, 0.4615], ["O", 0.497, 0.6465, 0.7002], ["Ca", 0.003, 0.4702, 0.9389], ["O", 0.9351, 0.2871, 0.5435], ["O", 0.1083, 0.7783, 0.6598], ["O", 0.1424, 0.8549, 0.5682], ["O", 0.4571, 0.1457, 0.6296], ["O", 0.8818, 0.0012, 0.8787], ["O", 0.5979, 0.6384, 0.4285], ["Ca", 0.2333, 0.6883, 0.9084], ["Ca", 0.2501, 0.7606, 0.5211], ["Ca", 0.2678, 0.2251, 0.6423], ["Hf", 0.7172, 0.0327, 0.8988], ["Ca", 0.9533, 0.639, 0.6554], ["O", 0.0752, 0.4016, 0.8757], ["O", 0.5363, 0.0775, 0.8826], ["O", 0.2566, 0.2881, 0.4598], ["O", 0.1762, 0.2055, 0.7357], ["Ca", 0.933, 0.558, 0.7459], ["O", 0.6536, 0.8624, 0.8954], ["Ca", 0.2666, 0.528, 0.7859], ["O", 0.7653, 0.1227, 0.7285], ["O", 0.088, 0.436, 0.7701], ["Ca", 0.2624, 0.4958, 0.4736]]}, "structure_after_r2scan": {"lattice_angstrom": [[11.229, 0.0, 0.0], [0.0, 11.229, 0.0], [0.0, 0.0, 34.244]], "sites_fractional": [["Ge", 0.017, 0.0119, 0.4082], ["Ge", 0.2153, 0.2391, 0.4137], ["Ge", 0.9852, 0.4829, 0.4091], ["Ge", 0.2677, 0.7607, 0.4086], ["Ge", 0.4856, 0.9863, 0.4051], ["Ge", 0.773, 0.2732, 0.4159], ["Ge", 0.5065, 0.5102, 0.408], ["Ge", 0.7095, 0.7292, 0.4101], ["Ge", 0.3671, 0.1351, 0.3713], ["Ge", 0.3679, 0.6177, 0.3665], ["Ge", 0.8726, 0.1278, 0.3703], ["Ge", 0.8663, 0.6231, 0.3716], ["Si", 0.1187, 0.3739, 0.3679], ["Si", 0.1265, 0.874, 0.3693], ["Si", 0.6327, 0.377, 0.3717], ["Si", 0.6247, 0.8766, 0.3657], ["Si", 0.2495, 0.0002, 0.3293], ["Si", 0.2445, 0.494, 0.3275], ["Si", 0.7517, 0.0011, 0.3283], ["Si", 0.7481, 0.4985, 0.3288], ["Ge", 0.998, 0.2486, 0.3274], ["Ge", 0.9983, 0.7499, 0.3298], ["Ge", 0.5036, 0.2536, 0.3302], ["Ge", 0.498, 0.7478, 0.3271], ["Ge", 0.1264, 0.1236, 0.2869], ["Ge", 0.3736, 0.3764, 0.2869], ["Ge", 0.1264, 0.6236, 0.2869], ["Ge", 0.3736, 0.8764, 0.2869], ["Ge", 0.6264, 0.1236, 0.2869], ["Ge", 0.8736, 0.3764, 0.2869], ["Ge", 0.6264, 0.6236, 0.2869], ["Ge", 0.8736, 0.8764, 0.2869], ["Ge", 0.0014, 0.9986, 0.245], ["Ge", 0.2486, 0.2514, 0.245], ["Ge", 0.0014, 0.4986, 0.245], ["Ge", 0.2486, 0.7514, 0.245], ["Ge", 0.5014, 0.9986, 0.245], ["Ge", 0.7486, 0.2514, 0.245], ["Ge", 0.5014, 0.4986, 0.245], ["Ge", 0.7486, 0.7514, 0.245], ["Ge", 0.3736, 0.1236, 0.204], ["Ge", 0.3736, 0.6236, 0.204], ["Ge", 0.8736, 0.1236, 0.204], ["Ge", 0.8736, 0.6236, 0.204], ["Si", 0.1264, 0.3764, 0.204], ["Si", 0.1264, 0.8764, 0.204], ["Si", 0.6264, 0.3764, 0.204], ["Si", 0.6264, 0.8764, 0.204], ["Si", 0.2486, 0.9986, 0.164], ["Si", 0.2486, 0.4986, 0.164], ["Si", 0.7486, 0.9986, 0.164], ["Si", 0.7486, 0.4986, 0.164], ["Ge", 0.0014, 0.2514, 0.164], ["Ge", 0.0014, 0.7514, 0.164], ["Ge", 0.5014, 0.2514, 0.164], ["Ge", 0.5014, 0.7514, 0.164], ["Ge", 0.1264, 0.1236, 0.123], ["Ge", 0.3736, 0.3764, 0.123], ["Ge", 0.1264, 0.6236, 0.123], ["Ge", 0.3736, 0.8764, 0.123], ["Ge", 0.6264, 0.1236, 0.123], ["Ge", 0.8736, 0.3764, 0.123], ["Ge", 0.6264, 0.6236, 0.123], ["Ge", 0.8736, 0.8764, 0.123], ["Ge", 0.0042, 0.9979, 0.0809], ["Ge", 0.2483, 0.2518, 0.0815], ["Ge", 0.9996, 0.4999, 0.0789], ["Ge", 0.2489, 0.7527, 0.0797], ["Ge", 0.5053, 0.995, 0.0786], ["Ge", 0.7521, 0.2477, 0.0805], ["Ge", 0.4957, 0.5037, 0.0829], ["Ge", 0.7503, 0.7512, 0.0792], ["Ge", 0.3758, 0.1274, 0.0409], ["Ge", 0.3622, 0.6139, 0.0388], ["Ge", 0.8741, 0.1134, 0.0378], ["Ge", 0.8815, 0.6333, 0.0362], ["Si", 0.1236, 0.3705, 0.0387], ["Si", 0.1372, 0.8879, 0.0385], ["Si", 0.6322, 0.3897, 0.0453], ["Si", 0.6261, 0.8671, 0.034], ["Si", 0.2451, 0.0261, 0.9973], ["Si", 0.2566, 0.473, 0.9969], ["Si", 0.7755, 0.9673, 0.9962], ["Si", 0.7361, 0.5184, 0.0019], ["Ge", 0.0241, 0.2202, 0.9971], ["Ge", 0.0046, 0.7807, 0.9959], ["Ge", 0.4891, 0.2841, 0.007], ["Ge", 0.5094, 0.7064, 0.9958], ["O", 0.0838, 0.2903, 0.6641], ["O", 0.2196, 0.1888, 0.882], ["O", 0.9383, 0.7398, 0.5173], ["O", 0.7568, 0.5734, 0.6925], ["Ca", 0.2547, 0.6238, 0.6859], ["Ca", 0.9486, 0.5417, 0.5065], ["O", 0.2828, 0.5475, 0.8544], ["O", 0.1959, 0.0006, 0.632], ["O", 0.7411, 0.5542, 0.7786], ["O", 0.1327, 0.4486, 0.5244], ["O", 0.7267, 0.794, 0.4574], ["Ca", 0.7109, 0.4872, 0.5875], ["O", 0.4081, 0.9705, 0.7868], ["Ca", 0.9948, 0.9385, 0.5149], ["O", 0.6275, 0.5977, 0.9815], ["O", 0.6033, 0.625, 0.6243], ["Ca", 0.948, 0.8096, 0.8999], ["O", 0.1683, 0.0174, 0.7985], ["O", 0.3695, 0.3827, 0.987], ["Ca", 0.4277, 0.7886, 0.7482], ["Ca", 0.6757, 0.1088, 0.6477], ["O", 0.8021, 0.4434, 0.969], ["O", 0.8768, 0.8757, 0.9795], ["O", 0.3283, 0.9925, 0.9608], ["O", 0.9059, 0.7555, 0.7611], ["O", 0.8806, 0.3816, 0.4319], ["Ca", 0.9054, 0.9895, 0.8124], ["O", 0.2908, 0.4257, 0.7046], ["Ca", 0.5214, 0.9723, 0.5584], ["Ca", 0.2631, 0.4854, 0.5755], ["Ca", 0.218, 0.8151, 0.8192], ["Ca", 0.9486, 0.1574, 0.7025], ["O", 0.2826, 0.649, 0.617], ["Hf", 0.0971, 0.2693, 0.5282], ["Hf", 0.1223, 0.3794, 0.712], ["Ca", 0.5387, 0.894, 0.8349], ["Hf", 0.2455, 0.3652, 0.8661], ["Hf", 0.7585, 0.4038, 0.6767], ["Ca", 0.4916, 0.4746, 0.9338], ["Hf", 0.5981, 0.5634, 0.7419], ["Ca", 0.0971, 0.2406, 0.7959], ["Ca", 0.9799, 0.5832, 0.8496], ["Hf", 0.6498, 0.7354, 0.6704], ["O", 0.8635, 0.4524, 0.6299], ["O", 0.4112, 0.1556, 0.5456], ["O", 0.5886, 0.238, 0.7963], ["O", 0.0924, 0.744, 0.8619], ["O", 0.7463, 0.2088, 0.8948], ["O", 0.2435, 0.7073, 0.7618], ["Ca", 0.7533, 0.2546, 0.9571], ["O", 0.1376, 0.0989, 0.5158], ["O", 0.8778, 0.3516, 0.7166], ["O", 0.0577, 0.5386, 0.4496], ["Ca", 0.0874, 0.8136, 0.7267], ["Ca", 0.5549, 0.5062, 0.5067], ["Hf", 0.7614, 0.7681, 0.5151], ["Ca", 0.2484, 0.0437, 0.5682], ["Ca", 0.3356, 0.0966, 0.4862], ["Ca", 0.7173, 0.6544, 0.8958], ["O", 0.4491, 0.4583, 0.4518], ["O", 0.9643, 0.2592, 0.9514], ["O", 0.6067, 0.3596, 0.5482], ["Ca", 0.316, 0.0599, 0.844], ["Ca", 0.3744, 0.1796, 0.9274], ["Ca", 0.4809, 0.4592, 0.6594], ["O", 0.4607, 0.5109, 0.7747], ["Ca", 0.5851, 0.2865, 0.8614], ["O", 0.7184, 0.9262, 0.7928], ["O", 0.3879, 0.3736, 0.6084], ["O", 0.1447, 0.1223, 0.9829], ["O", 0.1563, 0.255, 0.581], ["Hf", 0.2743, 0.0506, 0.7484], ["Ca", 0.4763, 0.8095, 0.4773], ["Ca", 0.7427, 0.2086, 0.5298], ["O", 0.3554, 0.9158, 0.5148], ["O", 0.8226, 0.7242, 0.8434], ["O", 0.3737, 0.5964, 0.5302], ["O", 0.8765, 0.1212, 0.6419], ["O", 0.8163, 0.7959, 0.6595], ["O", 0.3847, 0.8757, 0.6019], ["Ca", 0.7473, 0.003, 0.4576], ["O", 0.5339, 0.0084, 0.4536], ["Ca", 0.4651, 0.6995, 0.5833], ["Ca", 0.455, 0.8881, 0.9213], ["O", 0.9045, 0.6098, 0.9081], ["Hf", 0.7481, 0.7414, 0.792], ["Ca", 0.7719, 0.268, 0.7704], ["O", 0.7455, 0.585, 0.5251], ["Ca", 0.9533, 0.2066, 0.8806], ["O", 0.9139, 0.1857, 0.8128], ["O", 0.5623, 0.7242, 0.8044], ["O", 0.2839, 0.3198, 0.8117], ["Ca", 0.4812, 0.5726, 0.8367], ["Ca", 0.7943, 0.9125, 0.7212], ["Ca", 0.9739, 0.9434, 0.6462], ["O", 0.6012, 0.4994, 0.8818], ["O", 0.3846, 0.8672, 0.4179], ["O", 0.1359, 0.1057, 0.4249], ["O", 0.0659, 0.5487, 0.6976], ["O", 0.6404, 0.3371, 0.6359], ["O", 0.4018, 0.3469, 0.8943], ["O", 0.2648, 0.7062, 0.4566], ["O", 0.6422, 0.1247, 0.5799], ["O", 0.3521, 0.8576, 0.8675], ["O", 0.2819, 0.912, 0.7142], ["Ca", 0.9638, 0.2757, 0.6124], ["Ca", 0.4414, 0.3168, 0.7566], ["O", 0.2001, 0.5176, 0.9565], ["O", 0.0763, 0.7607, 0.9517], ["Ca", 0.5811, 0.0697, 0.7599], ["O", 0.9465, 0.9622, 0.45], ["O", 0.7907, 0.951, 0.5188], ["O", 0.5891, 0.7888, 0.5347], ["O", 0.7217, 0.0404, 0.9589], ["Ca", 0.4044, 0.9818, 0.6623], ["O", 0.4432, 0.7039, 0.9487], ["Hf", 0.213, 0.8237, 0.6164], ["Hf", 0.5072, 0.2482, 0.5856], ["O", 0.6561, 0.7478, 0.7324], ["O", 0.6042, 0.4034, 0.7149], ["O", 0.413, 0.1358, 0.7265], ["O", 0.5477, 0.2622, 0.9598], ["O", 0.9798, 0.9664, 0.7103], ["O", 0.5891, 0.9031, 0.6699], ["O", 0.7339, 0.206, 0.46], ["O", 0.4832, 0.6379, 0.6982], ["Ca", 0.9956, 0.4683, 0.9382], ["O", 0.9288, 0.2808, 0.5416], ["O", 0.0977, 0.7709, 0.6585], ["O", 0.1333, 0.8539, 0.5666], ["O", 0.4488, 0.1438, 0.6308], ["O", 0.87, 0.9978, 0.8784], ["O", 0.5916, 0.635, 0.4282], ["Ca", 0.2263, 0.6879, 0.9069], ["Ca", 0.2378, 0.7568, 0.5198], ["Ca", 0.2607, 0.2286, 0.6401], ["Hf", 0.7069, 0.0297, 0.8993], ["Ca", 0.9387, 0.6329, 0.6542], ["O", 0.0644, 0.3976, 0.875], ["O", 0.5262, 0.0742, 0.8835], ["O", 0.2407, 0.2865, 0.462], ["O", 0.1577, 0.1981, 0.7356], ["Ca", 0.9176, 0.5479, 0.745], ["O", 0.6445, 0.86, 0.8965], ["Ca", 0.2532, 0.5207, 0.7845], ["O", 0.7457, 0.1159, 0.724], ["O", 0.0742, 0.4295, 0.769], ["Ca", 0.254, 0.4967, 0.4723]]}, "definitions": "The barrier for holes is the channel's valence edge less the insulator's, and that for electrons is the insulator's conduction edge less the channel's. By our own rule, the glass's valence edge passes over one filled level for every 20 anions, which in oxides usually puts it 0.2 to 0.7 eV under the highest, and with nitrogen can put it further. Its conduction edge passes over up to as many empty levels that are spread over fewer than ten atoms.", "run_times": ["r²SCAN and HSE06 on the channel's crystal in our DFT code (8 atoms): 227 s on 16 vCPUs (AMD EPYC).", "melt, quench and vibrations of the glass with PET-MAD, 6 runs (110 atoms): 959 to 2,317 s each on 4 vCPUs (AMD EPYC, Intel Xeon).", "r²SCAN relaxation of the glass in our DFT code, 6 runs (110 atoms): 158 to 1,323 s each on 16 vCPUs (AMD EPYC, Intel Xeon).", "levels of the glass in our DFT code, once with HSE06 and twice with dielectric-dependent PBE0, 6 runs (110 atoms): 441 to 880 s each on 16 vCPUs (AMD EPYC, Intel Xeon).", "melt and quench of the insulator on the channel with PET-MAD, 10 runs (236 atoms): 836 to 1,448 s each on 16 vCPUs (AMD EPYC, Intel Xeon).", "r²SCAN relaxation of the stack in our DFT code, 10 runs (236 atoms): 307 to 1,165 s each on 16 vCPUs (AMD EPYC, Intel Xeon)."]}